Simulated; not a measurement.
{"formula": "ScMgPdAg", "space_group": "F-43m", "property": "orbital make-up of the electronic states", "method": {"name": "r²SCAN, with Löwdin's projections of the states", "program": "our DFT code", "known_error": "In our tests on 61 crystals, our DFT code and VASP agreed within 0.05 eV on a centre and 1 point on a share nine times in ten, but another choice of orbitals often changes a share by 10 to 60% of itself, and typically moves a centre by 0.1 eV, or by 0.3 for an early metal's d and 0.7 for a metal's p."}, "notes": ["Our DFT code projects the states on free atoms' orbitals, made orthogonal by Löwdin's method, and our own script averages over energy, so counts and shares are approximate.", "A shell's centre is the mean energy of the middle 80% of its filled states, over all its element's atoms, and its marks are the means around their 10% and 90% points. Its count includes its share of the bonds, so a formally empty shell has one too.", "Energies are from the Fermi level, and states are counted down to −12 eV, or −17 for Sc 3d. A shell may have gaps between its marks, so its centre is a mean and needn't be a level. Weight in a distant band can pull a mark far out, and the centre too.", "Densities of states are of both spins, and are converged to about 5%, except beside narrow peaks and in dips. Those at the Fermi level are averaged over about 0.1 eV, so beside a steep edge they take in its tail.", "The d shell of Sc is wide enough to take in part of the neighbours' states, so its weight in the filled states and at the Fermi level can be too high."], "caution": "Some of these results are doubtful; see the notes after them.", "structure": {"cell": {"a": 6.584}, "sites": [["Sc", "4a", 0, 0, 0], ["Mg", "4b", 0.5, 0.5, 0.5], ["Pd", "4c", 0.25, 0.25, 0.25], ["Ag", "4d", 0.75, 0.75, 0.75]], "relaxed_in": "r²SCAN", "starting_structure": "a calculated one from the Open Quantum Materials Database"}, "values": {"filled_shells": {"Sc 3d": {"electrons_per_atom": 1.9, "centre_eV": -2.06, "lower_mark_eV": -5.2, "upper_mark_eV": -0.2}, "Pd 4d": {"electrons_per_atom": 9.4, "centre_eV": -3.23, "lower_mark_eV": -4.2, "upper_mark_eV": -2.5}, "Ag 4d": {"electrons_per_atom": 9.8, "centre_eV": -5.53, "lower_mark_eV": -5.9, "upper_mark_eV": -4.7}}, "states_at_the_fermi_level_per_eV_per_atom": 0.61, "mean_states_per_eV_per_atom_in_ranges_from_the_fermi_level": {"−1.5 to 0 eV": 0.44, "−0.3 to 0 eV": 0.63, "0 to 0.3 eV": 0.57, "0 to 1.5 eV": 0.49}, "shares_at_the_fermi_level_percent": {"Sc 3d": 51, "Pd 4d": 7, "Ag 4d": 2, "the rest": 40}, "states_at_the_fermi_level_per_eV_per_atom_of_its_element": {"Sc 3d": 1.23, "Pd 4d": 0.17, "Ag 4d": 0.051}}, "ground_state": {"method": "r²SCAN", "program": "our DFT code", "energy_above_hull_meV_per_atom": 27, "magnetic_order": "none"}, "notes_on_the_results": {"notes": ["Within 1.5 eV of the Fermi level the density of states, per eV and atom and averaged over about 0.1 eV, is highest (0.70) at +0.65 eV. It stays above half of that from −1.38 to +0.97 eV. Within 1.5 eV of the Fermi level it is lowest (0.27) at +1.15 eV.", "The rest of the states lies in shells that aren't named, such as most elements' outer s, or in no orbital, as between the atoms. At the Fermi level it is so large that the named shells are a poor description. Most metals' empty p shells aren't projected on, so their neighbours' counts and shares take in part of that weight."]}, "run_times": {"this_property": ["Our DFT code, r²SCAN single point with density of states (4 atoms, 9×9×9 k-mesh, 17×17×17 k-mesh for the density of states): 17 s on 4 vCPUs (AMD EPYC)."]}}